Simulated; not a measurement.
{"formula": "MgHfF6", "space_group": "Fm-3m", "property": "Seebeck coefficient against doping and temperature", "of": {"carriers": "electrons"}, "method": {"name": "Boltzmann equation at a constant relaxation time, on r²SCAN's bands with spin–orbit coupling", "program": "The DFT code and BoltzTraP2 26.3.1", "known_error": "In our only tests with gaps over 1 eV in r²SCAN, on three oxides and TiCoSb, whose gaps reach 2.2 eV, it fell short of all 14 measured coefficients, typically by a third."}, "notes": ["BoltzTraP2 interpolated the bands from 48 k-points that symmetry leaves distinct, and misses further points near the edges by about 1 meV.", "Each mass is that of one parabolic band with as many electrons and the same conductivity or Seebeck coefficient.", "While one sign of carrier conducts, the coefficient depends on how the relaxation time changes with energy, and not on its length. The second set of values has scattering in proportion to the density of states, which in doped crystals missed measurements by more, nearly always falling short, and sometimes had the wrong sign.", "Doping only moves the Fermi level in the static crystal's bands, which is crude at 10²¹ per cm³. Phonon drag and polarons are left out, and whether the crystal can be so doped or so heated isn't calculated.", "The remaining notes are on the crystal's structure and ground state.", "The gap of a halide in r²SCAN is typically 25 to 35% too narrow, by our tests."], "caution": "Some of these results are doubtful; see the notes after them.", "values": {"net_doping_per_cm3": [1e+18, 1e+19, 1e+20, 1e+21], "seebeck_coefficient_microvolt_per_K": {"300 K": [-828, -630, -432, -238], "600 K": [-886, -688, -490, -291], "900 K": [-913, -715, -517, -318]}, "seebeck_coefficient_with_scattering_by_density_of_states_microvolt_per_K": {"300 K": [-742, -546, -351, -181], "600 K": [-1041, -843, -646, -459], "900 K": [-1068, -872, -674, -475]}, "conductivity_over_relaxation_time_1e18_per_ohm_m_s": {"300 K": [0.0024, 0.024, 0.23, 2.2], "600 K": [0.0015, 0.015, 0.14, 1.4], "900 K": [0.0011, 0.011, 0.11, 1.1]}, "fermi_level_above_the_conduction_band_bottom_eV": {"300 K": [-0.18, -0.12, -0.06, 0.0], "600 K": [-0.43, -0.31, -0.2, -0.07], "900 K": [-0.69, -0.52, -0.34, -0.16]}, "conductivity_mass_in_electron_masses": {"300 K": [12, 12, 12, 13], "600 K": [19, 19, 19, 20], "900 K": [25, 25, 25, 26]}, "seebeck_mass_in_electron_masses": {"300 K": [13, 13, 13, 13], "600 K": [10, 10, 10, 10], "900 K": [8.6, 8.6, 8.6, 8.5]}, "highest_power_factor_over_relaxation_time_1e10_W_per_m_K2_s": {"300 K": 12, "600 K": 12, "900 K": 11}, "doping_at_that_power_factor_per_cm3": {"300 K": 1e+21, "600 K": 1e+21, "900 K": 1e+21}, "seebeck_coefficient_at_that_power_factor_microvolt_per_K": {"300 K": -238, "600 K": -291, "900 K": -318}, "gap_of_these_bands_eV": 8.36}, "structure": {"cell": {"a": 7.952}, "sites": [["Mg", "4a", 0, 0, 0], ["Hf", "4b", 0.5, 0.5, 0.5], ["F", "24e", 0.2486, 0, 0]], "relaxed_in": "r²SCAN", "starting_structure": "a calculated one, made by putting other elements into a structure from the Materials Project or the Crystallography Open Database and relaxing it with the learned potential PET-OMat"}, "ground_state": {"method": "r²SCAN", "program": "dft", "energy_above_hull_meV_per_atom": 0, "magnetic_order": "none"}, "notes_on_the_results": {"notes": ["The electrons are so heavy that they may hop rather than move in bands, which the calculation assumes.", "The bands have a gap of 8.36 eV, against a gap of 8.37 eV without spin–orbit coupling.", "Within 0.3 eV of their bottom, the conduction bands have minima at Γ (one valley, shared by 3 bands).", "The highest power factor is sought among the dopings of 10¹⁷ to 10²¹ per cm³ that give the coefficient the carriers' own sign, and leave the Fermi level within 0.5 eV of the gap. At 300, 600 and 900 K it is still rising at one of those limits."]}, "run_times": {"this_property": ["r²SCAN+SOC single point with band energies, 2 runs (8 atoms, 4×4×4 k-mesh): 11 s (bands at 7 k-points) and 19 s (bands at 20 k-points) on 4 vCPUs (Intel Xeon).", "r²SCAN+SOC single point with band energies (8 atoms, 4×4×4 k-mesh, bands at 49 k-points): 9 s on 16 vCPUs (AMD EPYC).", "BoltzTraP2, band interpolation and Boltzmann transport (8 atoms, 13 bands, 48 irreducible k-points): 11 s on 4 vCPUs (Intel Xeon).", "BoltzTraP2, band interpolation and search for valleys (8 atoms, 13 bands, 48 irreducible k-points): 4 s on 4 vCPUs (Intel Xeon).", "Together these used 5.4 vCPU-minutes."]}}